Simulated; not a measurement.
{"formula": "CsN3", "space_group": "I4/mcm", "property": "Seebeck coefficient against doping and temperature", "of": {"carriers": "holes"}, "method": {"name": "Boltzmann equation at a constant relaxation time, on r²SCAN's bands with spin–orbit coupling", "program": "The DFT code and BoltzTraP2 26.3.1", "known_error": "In our only tests with gaps over 1 eV in r²SCAN, on three oxides and TiCoSb, whose gaps reach 2.2 eV, it fell short of all 14 measured coefficients, typically by a third."}, "notes": ["BoltzTraP2 interpolated the bands from 86 k-points that symmetry leaves distinct, and misses further points near the edges by about 1 meV.", "Each mass is that of one parabolic band with as many holes and the same conductivity or Seebeck coefficient.", "The values without an axis are for grains of all orientations side by side.", "While one sign of carrier conducts, the coefficient depends on how the relaxation time changes with energy, and not on its length. The second set of values has scattering in proportion to the density of states, which in doped crystals missed measurements by more, nearly always falling short, and sometimes had the wrong sign.", "Doping only moves the Fermi level in the static crystal's bands, which is crude at 10²¹ per cm³. Phonon drag and polarons are left out, and whether the crystal can be so doped or so heated isn't calculated.", "The remaining notes are on the crystal's structure and ground state.", "r²SCAN makes azides too stable beside N₂. So an azide can seem stable though the real one would release energy by giving off N₂.", "The gap in r²SCAN is typically 20 to 30% too narrow, by our tests."], "caution": "Some of these results are doubtful; see the notes after them.", "structure": {"cell": {"a": 6.573, "c": 8.089}, "sites": [["Cs", "4a", 0, 0, 0.25], ["N", "4d", 0, 0.5, 0], ["N", "8h", 0.1267, 0.6267, 0]], "relaxed_in": "r²SCAN", "starting_structure": "a measured one from the Crystallography Open Database"}, "values": {"net_doping_per_cm3": [1e+18, 1e+19, 1e+20, 1e+21], "seebeck_coefficient_microvolt_per_K": {"300 K": [792, 594, 398, 212], "600 K": [870, 672, 474, 277], "900 K": [899, 700, 502, 304]}, "seebeck_coefficient_with_scattering_by_density_of_states_microvolt_per_K": {"300 K": [661, 463, 269, 106], "600 K": [803, 605, 408, 220], "900 K": [874, 676, 478, 284]}, "seebeck_coefficient_by_axis_microvolt_per_K": {"a": {"300 K": [784, 586, 390, 205], "600 K": [863, 665, 466, 270], "900 K": [893, 695, 496, 298]}, "c": {"300 K": [833, 635, 437, 247], "600 K": [897, 699, 501, 302], "900 K": [917, 719, 520, 321]}}, "conductivity_over_relaxation_time_1e18_per_ohm_m_s": {"300 K": [0.0056, 0.056, 0.55, 5.0], "600 K": [0.0035, 0.035, 0.34, 3.3], "900 K": [0.0026, 0.026, 0.26, 2.5]}, "conductivity_over_relaxation_time_by_axis_1e18_per_ohm_m_s": {"a": {"300 K": [0.007, 0.07, 0.69, 6.1], "600 K": [0.0041, 0.041, 0.4, 3.8], "900 K": [0.003, 0.03, 0.3, 2.9]}, "c": {"300 K": [0.0028, 0.028, 0.28, 2.7], "600 K": [0.0022, 0.022, 0.22, 2.2], "900 K": [0.0019, 0.019, 0.19, 1.9]}}, "fermi_level_below_the_valence_band_top_eV": {"300 K": [-0.17, -0.11, -0.05, 0.02], "600 K": [-0.41, -0.29, -0.17, -0.05], "900 K": [-0.67, -0.49, -0.31, -0.13]}, "conductivity_mass_in_electron_masses": {"300 K": [5.0, 5.0, 5.1, 5.7], "600 K": [8.2, 8.2, 8.2, 8.5], "900 K": [11, 11, 11, 11]}, "seebeck_mass_in_electron_masses": {"300 K": [10, 10, 10, 11], "600 K": [9.3, 9.3, 9.3, 9.1], "900 K": [7.7, 7.7, 7.7, 7.5]}, "highest_power_factor_over_relaxation_time_1e10_W_per_m_K2_s": {"300 K": 22, "600 K": 25, "900 K": 23}, "doping_at_that_power_factor_per_cm3": {"300 K": 1e+21, "600 K": 1e+21, "900 K": 1e+21}, "seebeck_coefficient_at_that_power_factor_microvolt_per_K": {"300 K": 212, "600 K": 277, "900 K": 304}, "gap_of_these_bands_eV": 4.65}, "ground_state": {"method": "r²SCAN", "program": "dft", "energy_above_hull_meV_per_atom": 0, "magnetic_order": "none"}, "notes_on_the_results": {"notes": ["The holes are so heavy that they may hop rather than move in bands, which the calculation assumes.", "The bands have a gap of 4.65 eV, against a gap of 4.65 eV without spin–orbit coupling.", "Within 0.3 eV of their top, the valence bands have maxima at the zone-boundary point k = (0, 0, 1) (one valley), at the zone-boundary point k = (0.5, 0.5, 0) (2 valleys, 0.03 eV lower), at Γ (one valley, shared by 2 bands, 0.03 eV lower), at Γ (one valley, 0.08 eV lower) and further off at other points. Here k is in the reciprocal axes of the conventional cell. Valleys with a barrier of under 15 meV between them count as one.", "The highest power factor is sought among the dopings of 10¹⁷ to 10²¹ per cm³ that give the coefficient the carriers' own sign, and leave the Fermi level within 0.5 eV of the gap. At 300, 600 and 900 K it is still rising at one of those limits."]}, "run_times": {"this_property": ["r²SCAN+SOC single point with band energies, 2 runs (8 atoms, 75 k-points): 7 s (bands at 30 k-points) and 10 s (bands at 81 k-points) on 16 vCPUs (AMD EPYC).", "r²SCAN+SOC single point with band energies (8 atoms, 75 k-points, bands at 3 k-points): 7 s on 4 vCPUs (AMD EPYC).", "BoltzTraP2, band interpolation and Boltzmann transport (8 atoms, 9 bands, 86 irreducible k-points): 6 s on 4 vCPUs (Intel Xeon).", "BoltzTraP2, band interpolation and search for valleys (8 atoms, 9 bands, 86 irreducible k-points): 3 s on 4 vCPUs (Intel Xeon).", "Together these used 5.6 vCPU-minutes."]}}